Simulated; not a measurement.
{"conductor": "HfSi2 (C49)", "space_group": "Cmcm (63)", "shape": "a free-standing (010) film with both faces ending in Si that, as cut, lies 2.10 Å above the next layer, of Hf", "atoms_in_the_bare_cut's_repeat": "Hf14Si30", "nominal_thickness_nm_at_r²SCAN's_lattice": 5.35, "series": ["The (010) films of HfSi2 (C49) with both faces ending in Si that, as cut, lies 2.10 Å above the next layer, of Hf"], "about": "The ballistic conductance counts the channels that are open along the current, with the atoms at rest. It's the most that this perfect periodic structure could pass, with ideal contacts, and isn't a resistivity: a real line conducts far less once it's longer than a mean free path, and roughness can scatter its surface's states most.", "method": "Plane-wave PAW DFT in VASP, in r²SCAN, PBEsol, RPBE and PBEsol+SOC, at 450 eV, with the datasets Si and Hf_pv, about 15 Å of vacuum and no dipole correction. The structure is r²SCAN's, and in PBEsol and RPBE it's scaled evenly to that method's own bulk volume, without being relaxed again. PBEsol+SOC adds spin–orbit coupling to PBEsol's converged potential, without further self-consistency. The self-consistent run, which gives the work function, has a Gaussian smearing of 0.06 eV, and k-points that span 60 Å or more. In its fixed potential we took the bands and their slopes at 169 k-points in r²SCAN. Our own script then continued each level linearly across its cell of that mesh, found the chemical potential at 300 K, and averaged the number of open channels over the electrons' energies. The bulk's values are calculated likewise, along the same direction. The nominal thickness is that of a layer that holds the conductor's atoms at the bulk's mean volume for an atom. The excess energy is at 0 K, over as much of the bulk crystal as its atoms make, with the rest as diamond Si. That is a lower bound, as the conductor may form a richer compound before it can stand beside that element. 1 fΩ m² is 10⁻¹⁵ Ω m², and one quantum is 77.5 µS.", "structure_found_by": "It's a flat cut through the crystal. It keeps r²SCAN's bulk lattice along its plane, in the shortest repeat. PBEsol relaxed all its atoms, both as cut and from a shaken start with no symmetry. The shaken one ended no lower, to within 12 meV, so r²SCAN then relaxed the other. Longer repeats and other packings weren't searched, so it needn't be the lowest form, and a real film might reconstruct or break up. r²SCAN's relaxation has 0.1 eV of smearing, and k-points that span 40 Å or more. With those it also tried a start with parallel moments and one with mixed signs. No moment of 0.1 μB stayed that lowers the cell by 3 meV, so the final runs start with no spin.", "tests": "Our sums gave free electrons' exact conductance within 1% in one, two and three dimensions, but they can miscount at a node or a small gap, usually upwards, unless the mesh there is very fine. Several metals' bulk conductances are within about 1% of those that a second code, our DFT code, gave by another method, and CoSi's and CuAl2's within 3%. A finer mesh moved most tested bulks' by at most about 1%. In seven films, of Cu, Ru, Mo, NiAl, MoP, CoSi and NbAs, a cutoff of 600 eV, 5 Å more vacuum, denser k-points or a finer mesh for the bands moved r²SCAN's conductance by at most 1.1%, its excess energy by 0.4% and its work function by 0.03 eV (0.7%). ", "lab_check": "The conductance hasn't been checked against measurements. The work functions missed our check, on 24 clean faces of ten elements, in films of 1.5 nm or more, against Derry, Kern and Worth's recommended values (as arXiv:1902.07811 quotes them). On average r²SCAN's were 0.28 eV (5.9%) off, PBEsol's 0.20 eV (4.2%) and RPBE's 0.41 eV (8.7%), mostly too low, where our mark was 5%. Their changes between faces were 38 to 43% off, against a mark of 35%, though about 89% had the right sign.", "results": {"r²SCAN": {"ballistic_conductance_along": {"[001]": {"in_quanta_of_2e2_over_h_per_nm_of_width": 27.0, "per_area_of_the_cross_section_per_fOhm_m2": 0.391, "the_bulk's_per_fOhm_m2": 0.417, "over_the_bulk's": 0.938, "quanta_with_the_chemical_potential_shifted_by_eV": {"-0.2": 25.0, "-0.1": 25.8, "+0.1": 29.6, "+0.2": 32.4}, "conductivity_over_the_bulk's_if_all_states_had_one_lifetime": 0.863}, "[100]": {"in_quanta_of_2e2_over_h_per_nm_of_width": 22.8, "per_area_of_the_cross_section_per_fOhm_m2": 0.33, "the_bulk's_per_fOhm_m2": 0.365, "over_the_bulk's": 0.904, "quanta_with_the_chemical_potential_shifted_by_eV": {"-0.2": 20.8, "-0.1": 21.7, "+0.1": 25.0, "+0.2": 28.0}, "conductivity_over_the_bulk's_if_all_states_had_one_lifetime": 0.772}}, "density_of_states_at_the_chemical_potential_per_eV_and_atom_of_the_conductor": 0.231, "the_bulk's_density_of_states": 0.216, "work_function_eV": 5.34, "excess_energy_eV_per_atom": 0.074, "excess_energy_per_nominal_surface_J_m2": 1.96}, "PBEsol": {"lengths_scaled_by": 0.9942, "ballistic_conductance_along": {"[001]": {"in_quanta_of_2e2_over_h_per_nm_of_width": 27.5, "per_area_of_the_cross_section_per_fOhm_m2": 0.401, "the_bulk's_per_fOhm_m2": 0.422, "over_the_bulk's": 0.95, "quanta_with_the_chemical_potential_shifted_by_eV": {"-0.2": 25.3, "-0.1": 26.2, "+0.1": 29.8, "+0.2": 31.9}, "conductivity_over_the_bulk's_if_all_states_had_one_lifetime": 0.861}, "[100]": {"in_quanta_of_2e2_over_h_per_nm_of_width": 23.3, "per_area_of_the_cross_section_per_fOhm_m2": 0.339, "the_bulk's_per_fOhm_m2": 0.375, "over_the_bulk's": 0.904, "quanta_with_the_chemical_potential_shifted_by_eV": {"-0.2": 21.3, "-0.1": 22.0, "+0.1": 25.6, "+0.2": 28.7}, "conductivity_over_the_bulk's_if_all_states_had_one_lifetime": 0.753}}, "density_of_states_at_the_chemical_potential_per_eV_and_atom_of_the_conductor": 0.257, "the_bulk's_density_of_states": 0.227, "work_function_eV": 5.27, "excess_energy_eV_per_atom": 0.065, "excess_energy_per_nominal_surface_J_m2": 1.75}, "RPBE": {"lengths_scaled_by": 1.0101, "ballistic_conductance_along": {"[001]": {"in_quanta_of_2e2_over_h_per_nm_of_width": 28.2, "per_area_of_the_cross_section_per_fOhm_m2": 0.404, "the_bulk's_per_fOhm_m2": 0.429, "over_the_bulk's": 0.943, "quanta_with_the_chemical_potential_shifted_by_eV": {"-0.2": 24.7, "-0.1": 26.6, "+0.1": 31.4, "+0.2": 34.7}, "conductivity_over_the_bulk's_if_all_states_had_one_lifetime": 0.865}, "[100]": {"in_quanta_of_2e2_over_h_per_nm_of_width": 24.4, "per_area_of_the_cross_section_per_fOhm_m2": 0.35, "the_bulk's_per_fOhm_m2": 0.379, "over_the_bulk's": 0.921, "quanta_with_the_chemical_potential_shifted_by_eV": {"-0.2": 21.0, "-0.1": 22.3, "+0.1": 26.9, "+0.2": 30.2}, "conductivity_over_the_bulk's_if_all_states_had_one_lifetime": 0.785}}, "density_of_states_at_the_chemical_potential_per_eV_and_atom_of_the_conductor": 0.269, "the_bulk's_density_of_states": 0.244, "work_function_eV": 5.13, "excess_energy_eV_per_atom": 0.062, "excess_energy_per_nominal_surface_J_m2": 1.61}, "PBEsol+SOC": {"lengths_scaled_by": 0.9942, "ballistic_conductance_along": {"[001]": {"in_quanta_of_2e2_over_h_per_nm_of_width": 26.0, "per_area_of_the_cross_section_per_fOhm_m2": 0.379, "the_bulk's_per_fOhm_m2": 0.416, "over_the_bulk's": 0.91, "quanta_with_the_chemical_potential_shifted_by_eV": {"-0.2": 24.3, "-0.1": 24.4, "+0.1": 28.4, "+0.2": 30.6}, "conductivity_over_the_bulk's_if_all_states_had_one_lifetime": 0.835}, "[100]": {"in_quanta_of_2e2_over_h_per_nm_of_width": 22.4, "per_area_of_the_cross_section_per_fOhm_m2": 0.326, "the_bulk's_per_fOhm_m2": 0.369, "over_the_bulk's": 0.884, "quanta_with_the_chemical_potential_shifted_by_eV": {"-0.2": 20.5, "-0.1": 21.0, "+0.1": 24.9, "+0.2": 27.6}, "conductivity_over_the_bulk's_if_all_states_had_one_lifetime": 0.736}}, "density_of_states_at_the_chemical_potential_per_eV_and_atom_of_the_conductor": 0.258, "the_bulk's_density_of_states": 0.231}}, "agreement_on_the_conductance_per_area": {"[001]": {"range_across_methods_as_percent_of_their_mean": 7, "it_is": "below the bulk's in every method"}, "[100]": {"range_across_methods_as_percent_of_their_mean": 7, "it_is": "below the bulk's in every method"}}, "inside_the_film": {"about": "In r²SCAN. The shares of the conductance along [001] weigh each state by its projections on the atoms' spheres, which favour d orbitals.", "layers": 36, "spacings_of_the_top_layers_in_the_bulk_and_here_A": [[2.103, 2.207], [0.769, 0.603], [1.549, 1.606]], "percent_of_the_conductance_by_layer_from_the_top": [["Si2", 6.4], ["Hf", 6.3], ["Si", 1.1], ["Si", 0.9], ["Hf", 3.8], ["Si2", 1.4], ["Hf", 3.8], ["Si", 0.8], ["Si", 0.8], ["Hf", 4.1], ["Si2", 2.0], ["Hf", 4.5], ["Si", 0.9], ["Si", 0.9], ["Hf", 4.6], ["Si2", 2.2], ["Hf", 4.7], ["Si", 0.9], ["Si", 0.9], ["Hf", 4.7], ["Si2", 2.2], ["Hf", 4.6], ["Si", 0.9], ["Si", 0.9], ["Hf", 4.5], ["Si2", 2.0], ["Hf", 4.1], ["Si", 0.8], ["Si", 0.8], ["Hf", 3.8], ["Si2", 1.4], ["Hf", 3.8], ["Si", 0.9], ["Si", 1.1], ["Hf", 6.3], ["Si2", 6.4]], "surface_states": {"about": "States with over three quarters of their weight within 5 Å of the outermost atoms. We haven't tested which of them are topological.", "percent_of_the_conductance": 19, "percent_of_the_atoms_that_lie_there": 23}}, "structure_in_r²SCAN": {"repeat_A": [[3.6376, 0.0, 0.0], [0.0, 3.6583, 0.0]], "currents'_directions": {"[001]": [1.0, 0.0, 0.0], "[100]": [0.0, 1.0, 0.0]}, "atoms_A": [["Si", 2.728, 3.658, 7.569], ["Si", 4.547, 1.829, 7.576], ["Hf", 4.547, 3.658, 9.779], ["Si", 2.728, 1.829, 10.383], ["Si", 4.547, 1.829, 11.989], ["Hf", 2.728, 3.658, 12.786], ["Si", 2.728, 1.829, 14.88], ["Si", 4.547, 3.658, 14.885], ["Hf", 4.547, 1.829, 16.991], ["Si", 2.728, 3.658, 17.745], ["Si", 4.547, 3.658, 19.296], ["Hf", 2.728, 1.829, 20.064], ["Si", 2.728, 3.658, 22.157], ["Si", 4.547, 1.829, 22.168], ["Hf", 4.547, 3.658, 24.261], ["Si", 2.728, 1.829, 25.02], ["Si", 4.547, 1.829, 26.568], ["Hf", 2.728, 3.658, 27.328], ["Si", 2.728, 1.829, 29.418], ["Si", 4.547, 3.658, 29.427], ["Hf", 4.547, 1.829, 31.518], ["Si", 2.728, 3.658, 32.276], ["Si", 4.547, 3.658, 33.824], ["Hf", 2.728, 1.829, 34.582], ["Si", 2.728, 3.658, 36.673], ["Si", 4.547, 1.829, 36.682], ["Hf", 4.547, 3.658, 38.772], ["Si", 2.728, 1.829, 39.532], ["Si", 4.547, 1.829, 41.08], ["Hf", 2.728, 3.658, 41.839], ["Si", 2.728, 1.829, 43.932], ["Si", 4.547, 3.658, 43.943], ["Hf", 4.547, 1.829, 46.036], ["Si", 2.728, 3.658, 46.804], ["Si", 4.547, 3.658, 48.355], ["Hf", 2.728, 1.829, 49.109], ["Si", 2.728, 3.658, 51.215], ["Si", 4.547, 1.829, 51.22], ["Hf", 4.547, 3.658, 53.314], ["Si", 2.728, 1.829, 54.111], ["Si", 4.547, 1.829, 55.717], ["Hf", 2.728, 3.658, 56.321], ["Si", 2.728, 1.829, 58.524], ["Si", 4.547, 3.658, 58.531]]}, "run_times": ["r²SCAN relaxation of a bulk crystal, in VASP, 4 runs (2 to 6 atoms): 14 to 372 s each on 16 vCPUs (AMD EPYC, Intel Xeon).", "r²SCAN bands of a bulk crystal, in VASP (6 atoms): 3,902 s on 32 vCPUs (Intel Xeon).", "PBEsol relaxation of a bulk crystal, in VASP, 4 runs (2 to 6 atoms): 5 to 197 s each on 16 vCPUs (Intel Xeon).", "PBEsol bands of a bulk crystal, in VASP (6 atoms): 1,772 s on 32 vCPUs (Intel Xeon).", "RPBE relaxation of a bulk crystal, in VASP, 4 runs (2 to 6 atoms): 10 to 312 s each on 16 vCPUs (AMD EPYC, Intel Xeon).", "RPBE bands of a bulk crystal, in VASP (6 atoms): 1,816 s on 32 vCPUs (AMD EPYC).", "PBEsol bands with spin–orbit coupling of a bulk crystal, in VASP (6 atoms): 18,335 s on 32 vCPUs (AMD EPYC).", "PBEsol relaxation of a film, in VASP, 2 runs (44 atoms): 9,272 to 16,130 s each on 32 vCPUs (AMD EPYC, Intel Xeon).", "r²SCAN relaxation of a film, in VASP (44 atoms): 37,522 s on 32 vCPUs (AMD EPYC).", "r²SCAN single point of a film, in VASP, 2 runs (44 atoms): 21,218 to 25,534 s each on 32 vCPUs (AMD EPYC).", "single point or bands in VASP, with no result as it passed its time limit: 60,004 s on 32 vCPUs (Intel Xeon).", "single point or bands in VASP, with no result as it stopped with an error: 19,489 s on 32 vCPUs (Intel Xeon).", "r²SCAN bands of a film, in VASP (44 atoms): 13,171 s on 32 vCPUs (AMD EPYC).", "r²SCAN single point of a bulk crystal, in VASP, 2 runs (2 to 6 atoms): 27 to 665 s each on 16 vCPUs (AMD EPYC).", "PBEsol bands of a film, in VASP (44 atoms): 4,992 s on 32 vCPUs (Intel Xeon).", "PBEsol single point of a bulk crystal, in VASP, 2 runs (2 to 6 atoms): 9 to 191 s each on 16 vCPUs (AMD EPYC, Intel Xeon).", "RPBE bands of a film, in VASP (44 atoms): 4,271 s on 32 vCPUs (Intel Xeon).", "RPBE single point of a bulk crystal, in VASP, 2 runs (2 to 6 atoms): 9 to 192 s each on 16 vCPUs (AMD EPYC).", "PBEsol bands with spin–orbit coupling of a film, in VASP (44 atoms): 12,438 s on 32 vCPUs (AMD EPYC)."]}